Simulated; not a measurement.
{"formula": "ErTmO2Se", "space_group": "P2_1/m", "property": "relaxed structure and formation energy", "method": {"name": "r²SCAN", "program": "our DFT code", "known_error": "On compounds of trivalent lanthanides with 4f in the core in our tests, it missed measured volumes by 1.5% and five formation enthalpies by 0.1 eV per atom on average. Its competing phases and elements may have used any of our builds. Put on one zero, their energies agreed within 0.13 meV per atom in nine of ten, but about one magnetic run in fifty ended in another state."}, "notes": ["A learned potential took the relaxation's first steps, and DFT finished it. No distortion of lower symmetry was looked for, except any that an order of spins or orbitals brings, so the crystal may be unstable against one.", "The hull is built from a list of measured and predicted phases of these elements, in the same method. Most of those were relaxed by a learned potential and then loosely by DFT, which in a few left the potential's cell as it was.", "A label such as O1 counts that element's sites, in the structure's order.", "Our list of phases has no other structure of this formula, so none was compared.", "Er and Tm are calculated as trivalent, with their 4f electrons held in the core, so those moments and levels are left out. Their PAW files are pslibrary's, regenerated with an added f projector that was set by agreement with VASP.", "Holding 4f in the core leaves false steps in formation energy from one lanthanide to the next. In our tests against measurement, and relative to La₂O₃, the sesquioxides in plain r²SCAN are bound too weakly by 0.4 eV for each Pr, 0.25 for Nd and 0.1 for Sm, and too strongly by up to 0.1 for Tb to Er and 0.2 for Tm. Gd's and Lu's, with 4f in the valence, are 0.15 and 0.2 too weak on that scale. The steps are smaller in alloys. The energy above the hull mostly cancels these steps. A frozen 4f shell overstates the lanthanides' contraction. In our r²SCAN tests against measured cells, insulators' volumes were typically 2% too large with Pr or Nd and 1 to 2% too small with Dy to Tm, against 0.5% too large with Y, La or Lu. Tm's empty 4f level may really lie below the conduction band, and narrow the gap.", "The gap in r²SCAN is usually too narrow, unless a real 4f level lies inside it."], "values": {"formation_energy_eV_per_atom": -3.492, "energy_above_hull_meV_per_atom": 0, "band_gap_eV": 3.32, "gap_is_direct": false, "least_direct_gap_eV": 3.45, "density_g_per_cm3": 8.38, "volume_Å3_per_atom": 17.73, "magnetic_order_without_4f_moments": "none", "dimensions_of_bonding": 3, "is_polar": false, "nearest_neighbours_Å": {"Tm–O": 2.16, "Er–O": 2.19, "Er–Se": 2.91}, "neighbours": {"Er": "4 O (2 at 2.19, 1 at 2.22 and 1 at 2.24 Å) and 3 Se (1 at 2.91 and 2 at 3.17 Å) [1 more Se at 3.85 Å]", "Tm": "4 O (1 at 2.16, 1 at 2.18 and 2 at 2.20 Å) and 3 Se (1 at 2.92 and 2 at 3.17 Å)", "O1": "1 Tm at 2.16 Å and 3 Er (2 at 2.19 and 1 at 2.22 Å)", "O2": "3 Tm (1 at 2.18 and 2 at 2.20 Å) and 1 Er at 2.24 Å", "Se": "3 Er (1 at 2.91 and 2 at 3.17 Å) and 3 Tm (1 at 2.92 and 2 at 3.17 Å)"}, "shortest_distances_of_other_pairs_Å": {"Er–Er": 3.44, "Er–Tm": 3.46, "Tm–Tm": 3.47}, "lowest_mixture_of_other_formulas": [{"formula": "Er2O2Se", "space_group": "P-3m1", "share_of_atoms": 0.5, "formation_energy_eV_per_atom": -3.482, "structure_is_from": "the Materials Project"}, {"formula": "Tm2O2Se", "space_group": "P6_3/mmc", "share_of_atoms": 0.5, "formation_energy_eV_per_atom": -3.5, "structure_is_by_analogy": true}], "energy_above_that_mixture_meV_per_atom": -1}, "structure": {"cell": {"a": 6.342, "b": 3.935, "c": 7.428, "beta": 106.99}, "sites": [["Er", "2e", 0.1794, 0.25, 0.4237], ["Tm", "2e", 0.1755, 0.25, 0.9158], ["O", "2e", 0.9795, 0.25, 0.6234], ["O", "2e", 0.9873, 0.25, 0.1186], ["Se", "2e", 0.5449, 0.25, 0.26]], "relaxed_in": "r²SCAN", "before_relaxation": {"source": "a calculated one from the Alexandria database", "space_group": "P2_1/m", "cell": {"a": 6.39, "b": 3.968, "c": 7.485, "beta": 106.96}, "sites": [["Er", "2e", 0.1796, 0.25, 0.4237], ["Tm", "2e", 0.1754, 0.25, 0.9156], ["O", "2e", 0.9789, 0.25, 0.6231], ["O", "2e", 0.9875, 0.25, 0.1188], ["Se", "2e", 0.5446, 0.25, 0.2596]]}}, "notes_on_the_results": {"notes": ["Through its 4 O and 3 Se, Er shares a face with 1 Tm, edges with 6 Er and 3 Tm, and corners with 6 Tm. Through its 4 O and 3 Se, Tm shares a face with 1 Er, edges with 3 Er and 6 Tm, and corners with 6 Er.", "The formation energy is relative to hcp Er (taken without spin, though weak 5d moments would lower that metal by about 20 meV per atom in r²SCAN with 4f frozen), hcp Tm (taken without spin, though weak 5d moments would lower that metal by about 25 meV per atom in r²SCAN with 4f frozen), O₂ molecules and trigonal Se.", "No moments survive from a start with parallel spins.", "The band gap is indirect, from a point near k = (0.23, 0, −0.17) to a point near k = (0.5, 0.45, −0.5). The least direct gap lies at the zone-boundary point k = (0.5, 0, 0). Here k is in the reciprocal axes of the conventional cell."]}, "run_times": {"relaxation_and_ground_state": ["The learned potential PET-OMat, first guess at the structure, which DFT may not use (10 atoms): 11 s on 4 vCPUs (AMD EPYC).", "Our DFT code, r²SCAN single point, 2 runs (10 atoms): 19 s (50 k-points, spin-polarised) and 34 s (210 k-points) on 4 vCPUs (Intel Xeon).", "Our DFT code, r²SCAN relaxation (10 atoms, 50 k-points, 5 steps): 19 s on 4 vCPUs (Intel Xeon).", "Our DFT code, r²SCAN single point with band energies (10 atoms, 50 k-points, bands at 122 k-points): 13 s on 16 vCPUs (Intel Xeon).", "Our DFT code, r²SCAN single point with band energies, 2 runs (10 atoms, 50 k-points): 15 s (bands at 44 k-points) and 19 s (bands at 9 k-points) on 4 vCPUs (Intel Xeon).", "Together these used 11 vCPU-minutes."]}}